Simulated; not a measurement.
{"formula": "Sr2CaPt2", "space_group": "P4/mbm", "property": "Bader charges", "method": {"name": "r²SCAN, with Bader's analysis of the density", "program": "our DFT code", "known_error": "In our tests on over 100 crystals, our DFT code's and VASP's mean charges of an element differed by 0.01 e in the median, and by about 0.3 e at most, in perchlorates, where our DFT code's match a calculation with all the electrons."}, "notes": ["A Bader charge is not an oxidation state: in a salt it's usually smaller, and in an alloy it also counts how the atoms share the space.", "Our own script averages the atoms' charges, and gives any maximum of the density on a bond between two like atoms of a non-metal or metalloid to those atoms.", "Electrons between the atoms, as in an electride, count as an atom's unless the density has a maximum there.", "The values leave out spin–orbit coupling."], "caution": "Some of these results are doubtful; see the notes after them.", "values": {"mean_charges_e": {"Sr": 1.28, "Ca": null, "Pt": -1.72}, "mean_basin_volumes_Å3": {"Sr": 20.2, "Ca": 20.0, "Pt": 36.9}, "electrons_outside_the_atoms_per_formula_unit": null}, "structure": {"cell": {"a": 7.863, "c": 4.434}, "sites": [["Sr", "4g", 0.1659, 0.6659, 0], ["Ca", "2b", 0, 0, 0.5], ["Pt", "4h", 0.3743, 0.8743, 0.5]], "relaxed_in": "r²SCAN", "starting_structure": "a calculated one from the Alexandria database"}, "ground_state": {"method": "r²SCAN", "program": "our DFT code", "energy_above_hull_meV_per_atom": 42, "magnetic_order": "none"}, "notes_on_the_results": {"notes": ["The density has maxima away from the nuclei, whose 0.17 electrons per formula unit belong to no atom.", "Some are so faint that a small change of the density could remove them. Ca has +1.05 e with them and about +0.88 without, so its charge is not settled.", "The basins leave out 2% of the cell, where the density is under 0.001 electrons per bohr³ or belongs to no atom."]}, "run_times": {"this_property": ["Our DFT code, r²SCAN single point with Bader charges (10 atoms, 350 k-points): 27 s on 4 vCPUs (AMD EPYC)."]}}